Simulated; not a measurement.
{"formula": "C20H10F2N2O2", "space_group": "P2_1/c", "property": "Bader charges", "method": {"name": "r²SCAN+rVV10, with Bader's analysis of the density", "program": "our DFT code", "known_error": "In our tests on over 100 crystals, our DFT code's and VASP's mean charges of an element differed by 0.01 e in the median, and by about 0.3 e at most, in perchlorates, where our DFT code's match a calculation with all the electrons."}, "notes": ["Sites are numbered by element in the order of the structure's list, and are given only where an element's atoms differ by 0.05 e or more.", "A Bader charge is not an oxidation state: in a salt it's usually smaller, and in an alloy it also counts how the atoms share the space.", "Our own script averages the atoms' charges, and gives any maximum of the density on a bond between two like atoms of a non-metal or metalloid to those atoms."], "caution": "The crystal's structure or ground state is in some doubt; see the notes after the results.", "values": {"mean_charges_e": {"C": 0.24, "H": 0.18, "O": -1.22, "N": -1.37, "F": -0.69}, "charges_of_unlike_sites_e": {"C1": 0.01, "C2": -0.02, "C3": 0.44, "C4": 0.97, "C5": -0.01, "C6": 0.51, "C7": 0.0, "C8": 0.47, "C9": -0.01, "C10": 0.01, "H1": 0.13, "H2": 0.53, "H3": 0.09, "H4": 0.06, "H5": 0.07}, "mean_basin_volumes_Å3": {"C": 9.2, "H": 5.5, "O": 17.2, "N": 13.6, "F": 16.1}}, "structure": {"cell": {"a": 13.835, "b": 3.675, "c": 13.274, "beta": 98.7}, "sites": [["C", "4e", 0.0138, 0.084, 0.4002], ["C", "4e", 0.0743, 0.0641, 0.5816], ["C", "4e", 0.0886, 0.1503, 0.4806], ["C", "4e", 0.1517, 0.3654, 0.1674], ["C", "4e", 0.2385, 0.184, 0.1428], ["C", "4e", 0.2474, 0.1124, 0.0399], ["C", "4e", 0.3133, 0.4212, 0.7206], ["C", "4e", 0.3344, 0.5537, 0.5209], ["C", "4e", 0.3962, 0.5905, 0.6987], ["C", "4e", 0.4077, 0.6536, 0.5969], ["H", "4e", 0.0234, 0.3508, 0.8228], ["H", "4e", 0.1812, 0.1357, 0.8883], ["H", "4e", 0.3033, 0.3686, 0.7984], ["H", "4e", 0.4524, 0.8215, 0.2594], ["H", "4e", 0.4727, 0.7844, 0.5772], ["O", "4e", 0.1425, 0.0444, 0.7556], ["N", "4e", 0.1755, 0.2012, 0.9624], ["F", "4e", 0.3434, 0.6205, 0.4224]], "relaxed_in": "r²SCAN+rVV10", "starting_structure": "a measured one from the Crystallography Open Database"}, "ground_state": {"method": "r²SCAN+rVV10", "program": "our DFT code", "energy_above_hull_meV_per_atom": 248, "magnetic_order": "none"}, "notes_on_the_results": {"notes": ["The remaining notes are on the crystal's structure and ground state.", "The crystal's relaxation moved far from the starting structure.", "Its volume ends 7% smaller than in the measured structure from which it began. The calculation leaves out thermal and zero-point expansion.", "In our tests on crystals of molecules, so narrow a gap in r²SCAN+rVV10 was typically 25 to 40% narrower than HSE06's, which may itself be too narrow."]}, "run_times": {"this_property": ["Our DFT code, r²SCAN+rVV10 single point with Bader charges (72 atoms, 60 k-points): 60 s on 16 vCPUs (Intel Xeon)."]}}